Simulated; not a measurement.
{"formula": "Ca2Sb2O6(O2)", "space_group": "P-1", "property": "Mössbauer parameters", "of": {"nucleus": "121Sb"}, "method": {"name": "r²SCAN", "program": "dft", "known_error": "In our tests its isomer shifts missed 16 measured ones by 0.5 mm/s on average, and its quadrupole couplings missed 83 measured ones of various elements, three of them Sb's, by 10% in the median."}, "notes": ["The parameters are for atoms at rest. Velocities are for the γ ray of 37.13 keV. The coupling is eQVzz, for the ground level's tabulated quadrupole moment Q of −543 mb (Stone, IAEA, INDC(NDS)-0833, 2021).", "The isomer shift is against InSb, from the density at the nucleus by a straight line that is fitted to the measured shifts of 16 sites. In our tests that line put InSb itself at +0.47 mm/s, and not at zero. How well it ranks similar crystals hasn't been tested.", "Spin–orbit coupling is left out, which can move the gradients at and beside Sb. In our tests it moved some heavy elements' by next to nothing, and Bi's in Bi₂Se₃ by over half.", "The remaining notes are on the crystal's structure and ground state.", "The gap in r²SCAN is typically 20 to 30% too narrow, by our tests."], "structure": {"cell": {"a": 5.225, "b": 5.551, "c": 6.236, "alpha": 74.04, "beta": 78.94, "gamma": 84.54}, "sites": [["Ca", "2i", 0.2105, 0.4212, 0.2657], ["Sb", "2i", 0.272, 0.0684, 0.8563], ["O", "2i", 0.0163, 0.1564, 0.1148], ["O", "2i", 0.169, 0.3573, 0.644], ["O", "2i", 0.4564, 0.7675, 0.0469], ["O", "2i", 0.4854, 0.0663, 0.3856]], "relaxed_in": "r²SCAN", "starting_structure": "a calculated one from the Alexandria database"}, "values": {"sites": {"Sb": {"isomer_shift_mm_per_s": 7.58, "quadrupole_coupling_mm_per_s": 5.12, "Vzz_1e21_V_per_m2": -11.7, "asymmetry": 0.45, "Vzz_axis": "towards a neighbouring O"}}}, "ground_state": {"method": "r²SCAN", "program": "dft", "energy_above_hull_meV_per_atom": 119, "magnetic_order": "none"}, "notes_on_the_results": {"notes": ["By Löwdin's projections, Sb's valence shell holds 1.00 s and 1.76 p electrons, of which the p orbital along the axis of Vzz holds 0.59 electrons, and the two across it 0.59 each on average. These counts move charge from anions to cations, so they compare only between sites with like neighbours, and to about 0.03 electron. In our tests an imbalance of under 0.2 electron followed the gradient poorly. In a few test crystals an s electron was worth about −19 mm/s of shift, and a p electron +1."]}, "run_times": {"this_property": ["r²SCAN single point with electric field gradients (12 atoms, 240 k-points): 8 s on 16 vCPUs (AMD EPYC).", "r²SCAN single point (12 atoms, 240 k-points): 10 s on 16 vCPUs (AMD EPYC).", "Together these used 4.8 vCPU-minutes."]}}